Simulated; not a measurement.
{"material": "amorphous Sb₄₀Ge₂₅Te₃₅", "family": "selector and phase-change alloys", "design": {"base": "Ge", "second": "Te", "second_percent": 35, "third": "Sb", "third_percent": 40, "fourth": null, "fourth_percent": 0}, "nominal_atomic_percent": {"Ge": 25.0, "Sb": 40.0, "Te": 35.0}, "method": "One cell of this glass, which learned potentials quenched from the melt and DFT then relaxed. One cell's values scatter about the glass's. The melts were cooled under a load, which was chosen to bring six trial glasses near their measured densities. So fast a quench leaves more disorder than a real glass has, and the composition may really crystallise or unmix. VASP then calculated the cells in r²SCAN+rVV10 at one k-point, without spin. A cell counts as relaxed if no force is over 0.15 eV/Å. A learned potential proposes how the ions follow a strain or a field, and directions in which it slides are pinned. That can leave one cell's modulus a fifth too high. The moduli are Voigt's averages, an upper bound. Neighbours are counted within 0.4 Å of the sum of their covalent radii but not across four-membered rings, and their means are over the atoms. The mean bond length averages each kind of bond's median. The formation energy is from the elements' crystals and molecules, whose runs had their own cutoff and k-meshes, with no correction. The electrons' responses are plain r²SCAN's. The spectrum is of independent electrons on a finer mesh, with the empty bands raised by HSE06's shift. Tauc's line is fitted where α is 100,000 to 400,000 per cm. The index is at 1550 nm, from that spectrum alone. The index leaves out the defects' absorption, below the Tauc gap or under 0.25 eV in r²SCAN. A nearly gapless cell's index can be a fifth from the others'.", "check_against_measurements": {"summary": "Against measurements on chalcogenide films and glasses, this method's mean error, and its root-mean-square error in a change, were: density 3% low and 4% (32 cases, and 1 with no value); Young's modulus 14% low and 20% (32 cases); index 7% high and 11% (18 cases); dielectric constant κ 4% high and 24% (8 cases, and 2 with no value); Tauc gap 22% low and 29% (27 cases). Over amorphous materials of all sorts, they were 1% high and 2% for 50 bond lengths, and 1% high and 13% for 53 coordination numbers. Between like materials the Tauc gap did no better than predicting no change. There were too few cases to judge dielectric constant κ. No formation energy or thermal conductivity was compared.", "properties": {"density": {"bar": "met", "least_change_taken_as_resolved": "10%"}, "Young's modulus": {"bar": "missed, with an error in a change of 20%, against a bar of 13% and 44% for predicting no change", "least_change_taken_as_resolved": "22%"}, "refractive index": {"bar": "missed, with an error in a change of 11%, against a bar of 3.5% and 22% for predicting no change", "least_change_taken_as_resolved": "13%"}, "mean bond length": {"bar": "missed, with an error in a change of 2.7% among films, against a bar of 2% and 22% for predicting no change", "least_change_taken_as_resolved": "4%"}, "mean coordination number": {"bar": "missed, with an error in a change of 13% (15% among films), against a bar of 10% and 69% for predicting no change", "least_change_taken_as_resolved": "17%"}}, "failed": {"Tauc gap, between like materials": "an error in a change of 29%, against a bar of 9% and 24% for predicting no change"}}, "atoms_in_the_cell": {"Ge": 25, "Sb": 40, "Te": 35}, "density_g_per_cm3": 5.862, "youngs_modulus_gpa": 29.613, "mean_coordination": 2.98, "mean_bond_length_angstrom": 2.785, "formation_energy_ev_per_atom": 0.083, "refractive_index": 5.714, "tauc_gap_ev": 0.311, "bulk_modulus_gpa": 23.082, "shear_modulus_gpa": 11.512, "hse06_gap_between_levels_at_gamma_ev": 0.628, "failures": ["It gave no response to a field. Its gap in r²SCAN is under 0.25 eV, which is too narrow for a finite field."], "structure_from_the_learned_potential": {"cubic_cell_side_angstrom": 14.572, "positions_angstrom": {"Ge": [[8.156, 6.937, 13.955], [0.897, 12.704, 13.375], [3.451, 0.534, 1.191], [13.413, 2.023, 12.066], [6.351, 8.618, 13.977], [3.711, 9.415, 4.709], [13.031, 6.317, 1.997], [5.275, 0.314, 14.19], [8.715, 10.021, 4.303], [5.867, 12.475, 13.638], [2.635, 12.093, 10.909], [9.81, 7.565, 1.081], [6.763, 10.513, 2.868], [0.936, 1.843, 6.517], [12.041, 3.797, 9.034], [2.755, 2.296, 11.689], [7.597, 4.549, 3.011], [0.459, 0.559, 8.708], [6.781, 6.754, 6.694], [5.413, 8.452, 3.155], [9.813, 8.628, 8.141], [13.991, 3.501, 14.029], [5.216, 9.369, 11.868], [6.931, 6.68, 4.131], [9.061, 7.757, 3.488]], "Sb": [[10.033, 3.907, 4.099], [10.024, 14.288, 10.084], [13.986, 7.564, 14.427], [11.704, 13.117, 14.189], [8.761, 1.478, 13.469], [0.226, 5.832, 11.32], [6.265, 2.35, 3.701], [0.378, 12.515, 7.55], [8.26, 0.205, 5.298], [4.557, 1.926, 7.754], [4.215, 7.907, 0.829], [9.683, 6.732, 11.757], [10.525, 0.964, 2.867], [13.32, 0.456, 3.364], [3.68, 5.434, 4.903], [1.124, 9.519, 3.873], [0.164, 8.365, 6.505], [10.568, 13.342, 6.31], [11.026, 11.332, 4.29], [3.012, 12.8, 2.454], [11.353, 1.413, 0.157], [9.099, 2.609, 6.71], [5.708, 12.872, 3.551], [5.685, 5.612, 11.499], [3.425, 2.691, 2.877], [7.487, 4.519, 0.317], [0.236, 2.549, 1.891], [8.989, 12.174, 8.392], [14.346, 4.806, 3.672], [9.038, 9.341, 10.697], [0.246, 9.008, 9.405], [2.428, 7.171, 9.997], [11.951, 9.481, 6.57], [10.903, 6.628, 5.136], [12.307, 5.487, 13.258], [13.112, 2.42, 5.471], [13.575, 5.679, 6.703], [11.719, 9.356, 0.337], [10.846, 5.07, 1.181], [6.625, 13.96, 7.614]], "Te": [[7.671, 9.5, 6.704], [4.627, 11.642, 5.844], [0.16, 12.11, 4.806], [4.744, 5.062, 0.682], [2.816, 0.773, 4.98], [14.055, 12.409, 1.141], [7.853, 10.505, 0.478], [8.824, 13.332, 12.53], [11.618, 9.707, 11.92], [0.05, 3.204, 9.915], [1.805, 4.337, 6.948], [2.917, 0.078, 9.704], [12.703, 6.932, 9.245], [5.942, 7.977, 9.815], [7.279, 0.679, 1.248], [9.383, 6.03, 7.534], [6.309, 3.724, 6.321], [5.341, 2.17, 12.409], [5.376, 11.896, 10.976], [8.124, 4.63, 10.628], [7.703, 1.253, 9.421], [12.596, 11.41, 8.678], [2.632, 8.932, 12.219], [9.908, 12.826, 2.004], [2.519, 10.802, 8.502], [1.618, 0.691, 13.937], [11.831, 1.317, 7.829], [12.604, 8.556, 3.261], [1.932, 6.522, 2.95], [3.53, 11.347, 0.079], [10.996, 2.878, 11.446], [1.779, 4.581, 13.454], [3.636, 7.679, 6.689], [13.432, 13.983, 11.678], [4.064, 4.182, 9.645]]}}, "structure_relaxed_by_dft": {"cubic_cell_side_angstrom": 14.673, "positions_angstrom": {"Ge": [[8.23, 6.952, 13.999], [0.936, 12.603, 13.535], [3.434, 0.581, 1.125], [13.441, 2.063, 12.181], [6.443, 8.67, 13.945], [3.933, 9.263, 4.539], [13.25, 6.411, 1.674], [5.268, 0.346, 14.209], [8.841, 10.086, 4.392], [5.696, 12.545, 13.86], [2.601, 12.162, 10.994], [9.888, 7.672, 1.047], [6.967, 10.555, 2.766], [1.064, 2.046, 6.646], [12.244, 4.23, 9.107], [2.572, 2.303, 11.898], [7.648, 4.534, 3.012], [0.389, 0.823, 8.82], [6.797, 6.752, 6.63], [5.699, 8.441, 3.026], [9.575, 8.718, 8.131], [13.983, 3.477, 14.311], [5.197, 9.487, 11.897], [7.111, 6.7, 4.096], [9.294, 7.782, 3.561]], "Sb": [[10.051, 3.804, 4.195], [10.53, 0.002, 10.398], [14.281, 8.006, 14.367], [11.706, 12.977, 14.422], [8.922, 1.538, 13.705], [0.013, 6.262, 11.926], [6.32, 2.293, 3.726], [0.54, 12.725, 7.604], [8.447, 0.031, 5.542], [4.798, 1.947, 8.205], [4.384, 7.896, 0.798], [9.577, 6.719, 11.665], [10.708, 0.749, 2.938], [13.511, 0.435, 3.607], [4.042, 5.412, 4.622], [1.499, 9.19, 3.405], [14.645, 8.502, 5.947], [11.061, 13.654, 6.36], [11.276, 11.16, 4.886], [2.954, 12.994, 2.494], [11.528, 1.211, 0.221], [9.019, 2.665, 6.773], [5.739, 12.879, 3.411], [5.535, 5.677, 11.427], [3.426, 2.636, 2.96], [7.56, 4.519, 0.296], [0.245, 2.638, 2.121], [9.807, 12.462, 8.638], [14.401, 5.046, 3.713], [8.753, 9.295, 10.691], [0.463, 8.996, 8.887], [2.261, 7.179, 10.261], [11.982, 9.539, 7.209], [11.09, 6.439, 5.18], [12.088, 5.294, 13.307], [13.317, 2.532, 5.557], [13.585, 5.774, 7.229], [11.747, 9.458, 0.131], [10.906, 5.173, 1.219], [7.125, 13.525, 7.875]], "Te": [[7.537, 9.684, 6.705], [4.614, 11.549, 5.638], [14.578, 11.526, 5.17], [4.806, 5.092, 0.496], [2.772, 0.751, 5.054], [14.157, 12.515, 1.144], [8.031, 10.53, 0.352], [8.788, 13.658, 12.408], [11.427, 9.599, 11.796], [14.666, 3.325, 10.088], [1.768, 4.609, 6.557], [2.819, 0.111, 9.891], [12.717, 7.226, 9.628], [5.835, 8.096, 9.79], [7.288, 0.556, 1.239], [9.502, 6.086, 7.55], [6.21, 3.767, 6.324], [5.187, 2.4, 12.626], [5.395, 12.048, 11.183], [7.939, 4.607, 10.537], [6.986, 0.992, 9.727], [13.052, 11.56, 9.111], [2.609, 9.106, 12.291], [10.24, 12.651, 2.182], [2.666, 10.99, 8.502], [1.504, 0.629, 13.979], [11.775, 1.719, 7.856], [12.811, 8.736, 2.941], [2.042, 6.463, 2.68], [3.229, 11.521, 0.073], [10.986, 3.067, 11.71], [1.67, 4.596, 13.743], [3.885, 7.543, 6.518], [13.188, 14.121, 11.459], [3.862, 4.366, 9.505]]}}, "run_times": ["melt and quench on a learned NEP in LAMMPS, and an anneal on PET-MAD-S 1.6, 6 runs (100 atoms): 1,322 to 1,473 s each on 4 vCPUs (AMD EPYC).", "r²SCAN+rVV10 relaxation in VASP, 6 runs (100 atoms): 510 to 1,568 s each on 16 vCPUs (AMD EPYC, Intel Xeon).", "r²SCAN response to a field in VASP, with no result, 3 runs: 51 to 114 s each on 16 vCPUs (AMD EPYC, Intel Xeon).", "r²SCAN+rVV10 elastic constants in VASP, 6 runs (100 atoms): 1,177 to 1,513 s each on 16 vCPUs (AMD EPYC).", "HSE06 levels in VASP, 4 runs (100 atoms): 131 to 220 s each on 16 vCPUs (AMD EPYC, Intel Xeon).", "r²SCAN optical spectrum in VASP, 4 runs (100 atoms): 686 to 1,056 s each on 16 vCPUs (AMD EPYC, Intel Xeon).", "r²SCAN response to a field in VASP (100 atoms): 4,519 s on 16 vCPUs (AMD EPYC).", "r²SCAN+rVV10 force constants in VASP (100 atoms): 596 s on 16 vCPUs (AMD EPYC)."]}